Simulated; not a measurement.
{"formula": "CsWF7", "space_group": "Pa-3", "property": "band gap", "method": {"name": "HSE06, without phonons or spin–orbit coupling, but for the values that name the coupling", "program": "dft", "known_error": "We have no test on such crystals, and in our tests on other compounds of early transition metals HSE06 was usually wider than the measured gap, mostly an edge of absorption, by 0.4 to 1.0 eV."}, "notes": ["The change that spin–orbit coupling makes to the gap is from HSE06 made self-consistent with it."], "structure": {"cell": {"a": 10.633}, "sites": [["Cs", "4a", 0, 0, 0], ["Cs", "4b", 0.5, 0.5, 0.5], ["W", "8c", 0.223, 0.223, 0.223], ["F", "8c", 0.3251, 0.3251, 0.3251], ["F", "24d", 0.0685, 0.1364, 0.2552], ["F", "24d", 0.1162, 0.1441, 0.7683]], "relaxed_in": "r²SCAN", "starting_structure": "a calculated one from the Materials Project"}, "values": {"band_gap_eV": 6.46, "gap_type": "direct", "valence_top_at": "Γ", "conduction_bottom_at": "Γ", "least_direct_gap_eV": 6.46, "band_gap_with_spin_orbit_eV": 6.36, "gap_type_with_spin_orbit": "indirect, but nearly direct", "least_direct_gap_with_spin_orbit_eV": 6.38}, "ground_state": {"method": "r²SCAN", "program": "dft", "energy_above_hull_meV_per_atom": 0, "band_gap_eV": 4.98, "band_gap_with_spin_orbit_eV": 4.88, "magnetic_order": "none"}, "notes_on_the_results": {"notes": ["The valence bands are as high at R, to within 0.01 eV."]}, "run_times": {"this_property": ["HSE06 single point with band energies, 2 runs (72 atoms, 4 k-points): 27 s (bands at 2 k-points) and 38 s (bands at 1 k-point) on 32 vCPUs (Intel Xeon).", "HSE06+SOC single point with band energies (72 atoms, 4 k-points, bands at 1 k-point): 6.4 min on 32 vCPUs (Intel Xeon).", "Together these used 4.0 vCPU-hours."]}}